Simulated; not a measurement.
{"formula": "CsMgInCl6", "space_group": "P312", "property": "relaxed structure and formation energy", "method": {"name": "r²SCAN+rVV10", "program": "dft"}, "notes": ["A learned potential took the relaxation's first steps, and DFT finished it. No distortion of lower symmetry was looked for, except any that an order of spins or orbitals brings, so the crystal may be unstable against one.", "The hull is built from a list of measured and predicted phases of these elements, in the same method. Most of those were relaxed by a learned potential and then loosely by DFT, which in a few left the potential's cell as it was.", "The formation energy is relative to bcc Cs, hcp Mg, fcc In and Cl₂ molecules.", "Our list of phases has no other structure of this formula, so none was compared.", "The gap of a halide in r²SCAN+rVV10 is typically 25 to 35% too narrow, by our tests."], "structure": {"cell": {"a": 6.494, "c": 7.792}, "sites": [["Cs", "1a", 0, 0, 0], ["Mg", "1d", "1/3", "2/3", 0.5], ["In", "1f", "2/3", "1/3", 0.5], ["Cl", "6l", 0.0029, 0.3693, 0.6848]], "relaxed_in": "r²SCAN+rVV10", "before_relaxation": {"source": "a calculated one from the Alexandria database", "space_group": "P312", "cell": {"a": 6.639, "c": 7.877}, "sites": [["Cs", "1a", 0, 0, 0], ["Mg", "1d", "1/3", "2/3", 0.5], ["In", "1f", "2/3", "1/3", 0.5], ["Cl", "6l", 0.0029, 0.3768, 0.6854]]}}, "values": {"formation_energy_eV_per_atom": -1.938, "energy_above_hull_meV_per_atom": 28, "cohesive_energy_eV_per_atom": 3.39, "band_gap_eV": 4.55, "gap_is_direct": false, "least_direct_gap_eV": 4.57, "density_g_per_cm3": 2.83, "volume_Å3_per_atom": 31.62, "magnetic_order": "none", "dimensions_of_bonding": 3, "is_polar": false, "nearest_neighbours_Å": {"Mg–Cl": 2.5, "In–Cl": 2.53, "Cs–Cl": 3.43}, "neighbours": {"Cs": "6 Cl at 3.43 Å", "Mg": "6 Cl at 2.50 Å [MgCl₆ octahedron, angles 84 to 96°]", "In": "6 Cl at 2.53 Å [InCl₆ octahedron, angles 83 to 96°]", "Cl": "1 Mg at 2.50 Å, 1 In at 2.53 Å and 1 Cs at 3.43 Å"}, "shortest_distances_of_other_pairs_Å": {"Mg–In": 3.75}, "lowest_mixture_of_other_formulas": [{"formula": "Cs3In2Cl9", "space_group": "R-3c", "share_of_atoms": 0.518, "formation_energy_eV_per_atom": -1.942, "structure_is_from": "the Materials Project"}, {"formula": "MgCl2", "space_group": "R-3m", "share_of_atoms": 0.333, "formation_energy_eV_per_atom": -2.229, "structure_is_from": "the Materials Project"}, {"formula": "InCl3", "space_group": "C2/m", "share_of_atoms": 0.148, "formation_energy_eV_per_atom": -1.461, "structure_is_by_analogy": true}], "energy_above_that_mixture_meV_per_atom": 28}, "notes_on_the_results": {"notes": ["Through its 6 Cl, Mg shares edges with 3 In. Through its 6 Cl, In shares edges with 3 Mg. That count leaves out Cs.", "No moments survive from a start with parallel spins.", "The band gap is indirect, from a point near k = (0.11, 0.11, 0.28) to Γ. The least direct gap lies at Γ. Here k is in the reciprocal axes of the conventional cell."], "on_the_method": {"known_error": "On compounds with a large volume per atom in our tests, it missed measured formation enthalpies by 0.06 eV per atom and volumes by 1.7% on average. Its competing phases and elements may have used any of our builds. Put on one zero, their energies agreed within 0.13 meV per atom in nine of ten, but about one magnetic run in fifty ended in another state."}}, "run_times": {"relaxation_and_ground_state": ["The learned potential PET-MAD, first guess at the structure, which DFT may not use (9 atoms): 11 s on 4 vCPUs (AMD EPYC).", "r²SCAN+rVV10 single point, 2 runs (9 atoms): 13 s (48 k-points, spin-polarised) and 14 s (150 k-points) on 4 vCPUs (Intel Xeon).", "r²SCAN+rVV10 relaxation (9 atoms, 48 k-points, 5 steps): 26 s on 4 vCPUs (Intel Xeon).", "r²SCAN+rVV10 single point with band energies, 2 runs (9 atoms, 48 k-points): 11 s (bands at 31 k-points) and 13 s (bands at 34 k-points) on 4 vCPUs (Intel Xeon).", "Together these used 5.9 vCPU-minutes."]}}